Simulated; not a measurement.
{"formula": "CuCdAlTe3", "space_group": "Cm", "property": "dielectric response", "method": {"name": "r²SCAN perturbation theory for the field, and r²SCAN+rVV10 finite displacements for the vibrations, at 0 K", "program": "dft"}, "notes": ["In our tests on crystals that have gaps under 1.5 eV and no Pb or Bi, the electronic permittivity was up to 40% off.", "Our six compounds of Cu had electronic permittivities 15 to 38% too high.", "The indices and the reflectance, at normal incidence, hold well below the gap and above the vibrations, and the polarisability is by Clausius and Mossotti's relation. A single permittivity is a mean over directions, and the single index and the reflectance follow from the mean electronic permittivity. The principal indices are listed lowest first, and the birefringence is their spread.", "Tensors have x along a and y in the plane of a and b, and a Born tensor is that of the atom at its site's listed position, with a row for each direction of the field. An element's sites are numbered in the structure's order.", "The listed frequencies are harmonic, at Γ and transverse, with each degenerate set given once. Stability away from Γ wasn't calculated.", "The static permittivity is for a cell that keeps its shape, so it leaves out any part from a piezoelectric strain.", "The values leave out spin–orbit coupling.", "The remaining notes are on the crystal's structure and ground state.", "r²SCAN+rVV10 puts Cu's and Ag's filled d levels too high, so such a compound's gap is typically 0.6 to 1.1 eV too narrow, and can close."], "caution": "Some of these results are doubtful; see the notes after them.", "values": {"static_permittivity": 10.6, "electronic_permittivity": 8.42, "ionic_permittivity": 2.19, "refractive_index": 2.9, "principal_refractive_indices": [2.858, 2.914, 2.932], "birefringence": 0.075, "reflectance_below_the_gap": 0.238, "electronic_polarisability_Å3_per_formula_unit": 29.9, "static_permittivity_tensor": [[10.6, 0, 0], [0, 10.7, 0], [0, 0, 10.5]], "electronic_permittivity_tensor": [[8.53, 0, -0.05], [0, 8.17, 0], [-0.05, 0, 8.56]], "born_charges_e": [{"site": "Cu", "mean": 0.83, "tensor": [[0.82, 0, -0.04], [0, 0.83, 0], [0.06, 0, 0.82]]}, {"site": "Cd", "mean": 2.19, "tensor": [[2.24, 0, -0.18], [0, 2.06, 0], [0.03, 0, 2.27]]}, {"site": "Al", "mean": 2.39, "tensor": [[2.41, 0, 0.28], [0, 2.56, 0], [-0.02, 0, 2.19]]}, {"site": "Te1", "mean": -1.86, "tensor": [[-1.2, 0, -0.13], [0, -2.39, 0], [-0.17, 0, -2.0]]}, {"site": "Te2", "mean": -1.64, "tensor": [[-2.01, 0, -0.32], [0, -1.17, 0], [-0.28, 0, -1.73]]}, {"site": "Te3", "mean": -1.9, "tensor": [[-2.26, 0, 0.4], [0, -1.89, 0], [0.38, 0, -1.55]]}], "infrared_active_frequencies_cm-1": [40, 60, 68, 74, 118, 131, 141, 144, 145, 156, 164, 184, 253, 314, 328], "permittivity_that_each_adds": [0.12, 0.0, 0.07, 0.05, 0.05, 0.18, 0.08, 0.26, 0.13, 0.11, 0.23, 0.04, 0.44, 0.22, 0.22], "other_optical_frequencies_cm-1": [], "highest_polar_longitudinal_frequency_cm-1": 341}, "structure": {"cell": {"a": 14.451, "b": 4.342, "c": 6.21, "beta": 115.33}, "sites": [["Cu", "2a", 0, 0, 0], ["Cd", "2a", 0.3326, 0, 0.3168], ["Al", "2a", 0.6598, 0, 0.6341], ["Te", "2a", 0.1513, 0, 0.8802], ["Te", "2a", 0.5046, 0, 0.2199], ["Te", "2a", 0.8347, 0, 0.606]], "relaxed_in": "r²SCAN+rVV10", "starting_structure": "a calculated one, made by putting other elements into a structure from the Materials Project or the Crystallography Open Database and relaxing it with the learned potential PET-OMat"}, "ground_state": {"method": "r²SCAN+rVV10", "program": "dft", "energy_above_hull_meV_per_atom": 16, "magnetic_order": "none"}, "notes_on_the_results": {"notes": ["The least direct gap is only 0.99 eV in r²SCAN, whose gaps are usually too narrow, so the electronic permittivity and the figures that follow from it may be too large. In our tests r²SCAN's ε∞ was 7% above measurement in GaAs, but 29% in Cu₂O, whose band edge has d states.", "Of the 2.19 that the ions add to the mean permittivity, 0.44 comes from the vibration at 253 cm⁻¹ (kinetic energy 83% Al and 17% Te), 0.26 from that at 144 cm⁻¹ (57% Te and 43% Cd) and 0.23 from that at 164 cm⁻¹ (56% Te, 25% Cd and 19% Cu). The lowest vibration that adds 0.1 or more is at 40 cm⁻¹ (50% Te, 32% Cd and 18% Cu), and adds 0.12. The polar vibrations' mean frequency, weighted by what each adds and taken over inverse squares, is 118 cm⁻¹.", "The lowest optical vibration's kinetic energy is 50% Te, 32% Cd and 18% Cu, and the highest one's 88% Al and 12% Te."], "on_the_method": {"known_error": "In our tests against measurements, in r²SCAN, electronic permittivities over 5, in transition metals' compounds, were typically 16% too high (12 crystals), and static ones under 20 in those compounds were 13% off (10, mostly measured at room temperature)."}}, "run_times": {"this_property": ["r²SCAN+rVV10 finite-difference Γ-point phonons with their ground state (6 atoms, 135 k-points): 48 s on 16 vCPUs (AMD EPYC).", "r²SCAN DFPT permittivity and Born charges with their ground state (6 atoms, 135 k-points, 135-point k-mesh for the density and further k-points of its own for the field's response): 32 s on 16 vCPUs (AMD EPYC).", "Together these used 21 vCPU-minutes."]}}